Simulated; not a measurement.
{"formula": "Mg8RhGe2", "space_group": "C2/m", "property": "Bader charges", "method": {"name": "r²SCAN, with Bader's analysis of the density", "program": "our DFT code", "known_error": "In our tests on over 100 crystals, our DFT code's and VASP's mean charges of an element differed by 0.01 e in the median, and by about 0.3 e at most, in perchlorates, where our DFT code's match a calculation with all the electrons."}, "notes": ["Sites are numbered by element in the order of the structure's list, and are given only where an element's atoms differ by 0.05 e or more.", "A Bader charge is not an oxidation state: in a salt it's usually smaller, and in an alloy it also counts how the atoms share the space.", "Our own script averages the atoms' charges, and gives any maximum of the density on a bond between two like atoms of a non-metal or metalloid to those atoms.", "Electrons between the atoms, as in an electride, count as an atom's unless the density has a maximum there."], "values": {"mean_charges_e": {"Mg": 1.45, "Rh": -5.26, "Ge": -3.16}, "charges_of_unlike_sites_e": {"Mg1": 1.38, "Mg2": 1.49, "Mg3": 1.46, "Mg4": 1.46}, "mean_basin_volumes_Å3": {"Mg": 7.7, "Rh": 59.3, "Ge": 46.2}}, "structure": {"cell": {"a": 15.727, "b": 4.438, "c": 6.651, "beta": 113.22}, "sites": [["Mg", "4i", 0.0935, 0, 0.4358], ["Mg", "4i", 0.1609, 0, 0.9399], ["Mg", "4i", 0.3159, 0, 0.726], ["Mg", "4i", 0.4741, 0, 0.1969], ["Rh", "2a", 0, 0, 0], ["Ge", "4i", 0.32, 0, 0.3157]], "relaxed_in": "r²SCAN", "starting_structure": "a calculated one from the Alexandria database"}, "ground_state": {"method": "r²SCAN", "program": "our DFT code", "energy_above_hull_meV_per_atom": 84, "magnetic_order": "none"}, "run_times": {"this_property": ["Our DFT code, r²SCAN single point with Bader charges (11 atoms, 450 k-points): 26 s on 16 vCPUs (Intel Xeon)."]}}